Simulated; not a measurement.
{"formula": "IrPtZnGa", "space_group": "F-43m", "property": "orbital make-up of the electronic states", "method": {"name": "r²SCAN, with Löwdin's projections of the states", "program": "our DFT code", "known_error": "In our tests on 61 crystals, our DFT code and VASP agreed within 0.05 eV on a centre and 1 point on a share nine times in ten, but another choice of orbitals often changes a share by 10 to 60% of itself, and typically moves a centre by 0.1 eV, or by 0.3 for an early metal's d and 0.7 for a metal's p."}, "notes": ["Our DFT code projects the states on free atoms' orbitals, made orthogonal by Löwdin's method, and our own script averages over energy, so counts and shares are approximate.", "A shell's centre is the mean energy of the middle 80% of its filled states, over all its element's atoms, and its marks are the means around their 10% and 90% points. Its count includes its share of the bonds, so a formally empty shell has one too.", "In our tests against measurement (in arXiv:1505.05245 and arXiv:2007.11150), r²SCAN put the d states of Zn and Cd 1.6 to 3.2 eV too high.", "Energies are from the Fermi level, and states are counted down to −12 eV, or −17 for Zn 3d, Ga 4s and Ga 4p. A shell may have gaps between its marks, so its centre is a mean and needn't be a level. Weight in a distant band can pull a mark far out, and the centre too.", "Densities of states are of both spins, and are converged to about 5%, except beside narrow peaks and in dips. Those at the Fermi level are averaged over about 0.1 eV, so beside a steep edge they take in its tail.", "The rest of the states lies in shells that aren't named, such as most elements' outer s, or in no orbital, as between the atoms. Most metals' empty p shells aren't projected on, so their neighbours' counts and shares take in part of that weight.", "These states are calculated without spin–orbit coupling, which would split Ir 5d and Pt 5d."], "values": {"filled_shells": {"Ir 5d": {"electrons_per_atom": 8.3, "centre_eV": -3.22, "lower_mark_eV": -6.3, "upper_mark_eV": -1.6}, "Pt 5d": {"electrons_per_atom": 9.1, "centre_eV": -4.32, "lower_mark_eV": -6.9, "upper_mark_eV": -2.1}, "Zn 3d": {"electrons_per_atom": 10.0, "centre_eV": -7.96, "lower_mark_eV": -8.3, "upper_mark_eV": -6.6}, "Ga 4s": {"electrons_per_atom": 1.2, "centre_eV": -8.54, "lower_mark_eV": -10.8, "upper_mark_eV": -4.0}, "Ga 4p": {"electrons_per_atom": 2.5, "centre_eV": -5.31, "lower_mark_eV": -8.8, "upper_mark_eV": -1.8}}, "states_at_the_fermi_level_per_eV_per_atom": 0.45, "mean_states_per_eV_per_atom_in_ranges_from_the_fermi_level": {"−1.5 to 0 eV": 0.23, "−0.3 to 0 eV": 0.29, "0 to 0.3 eV": 0.56, "0 to 1.5 eV": 0.41}, "shares_at_the_fermi_level_percent": {"Ir 5d": 39, "Pt 5d": 27, "Ga 4p": 16, "Ga 4s": 2, "the rest": 16}, "states_at_the_fermi_level_per_eV_per_atom_of_its_element": {"Ir 5d": 0.7, "Pt 5d": 0.48, "Zn 3d": 0.008, "Ga 4s": 0.032, "Ga 4p": 0.29}}, "structure": {"cell": {"a": 6.07}, "sites": [["Ir", "4a", 0, 0, 0], ["Pt", "4b", 0.5, 0.5, 0.5], ["Zn", "4c", 0.25, 0.25, 0.25], ["Ga", "4d", 0.75, 0.75, 0.75]], "relaxed_in": "r²SCAN", "starting_structure": "a calculated one from the Alexandria database"}, "ground_state": {"method": "r²SCAN", "program": "our DFT code", "energy_above_hull_meV_per_atom": 85, "magnetic_order": "none"}, "notes_on_the_results": {"notes": ["Within 1.5 eV of the Fermi level the density of states, per eV and atom and averaged over about 0.1 eV, is highest (0.56) at +0.20 eV. It stays above half of that from −0.18 to +1.43 eV. Within 1.5 eV of the Fermi level it is lowest (0.14) at −0.40 eV."]}, "run_times": {"this_property": ["Our DFT code, r²SCAN single point with density of states (4 atoms, 10×10×10 k-mesh, 19×19×19 k-mesh for the density of states): 56 s on 4 vCPUs (Intel Xeon)."]}}